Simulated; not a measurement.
{"formula": "Zr3N4", "space_group": "I-43d", "property": "point defect", "of": {"defect": "Ta on Zr's site"}, "method": {"name": "r²SCAN supercell at one k-point, searched from several starting structures in PBEsol, corrected for its size, and set against HSE06's band edges", "program": "VASP 6.6.1, with our DFT code for the band edges and the permittivity, and pydefect 0.10.1 for the correction", "known_error": "Twenty donors' levels were 0.15 eV from measured ones on average, but the seven deeper than 0.1 eV were 0.4 off and the worst 1.4; formation energies were 0.5 eV off for Schottky and Frenkel pairs, nearly all in halides, and a like calculation of neutral oxygen vacancies was 0.8 eV off."}, "notes": ["Charges from +1 to −1 were calculated, in a supercell of 56 atoms whose images lie 9.6 Å apart. There, at one mean-value k-point, away from Γ, VASP relaxed nine defect structures with PBEsol, and then, with r²SCAN, the best at each charge that the defect held. A relaxation stops, often at its first step in the second functional, once it is predicted to gain under 4 meV more in the first or 8 meV in the second, and that gain is counted. One that runs out of steps may have up to 50 meV left. The size correction (after Kumagai and Oba) uses a static permittivity of 44.", "Only the nearest neighbours are listed, so longer bonds may be left out.", "The remaining notes are on the crystal's structure and ground state.", "The measured crystal that matches it was made under high pressure, and may be only metastable at normal pressure.", "A real form can lie above another if it is made at high pressure or temperature. DFT can also misrank two forms, as r²SCAN puts rutile above anatase, and hcp Co above bcc."], "caution": "Some of these results are doubtful; see the notes after them.", "structure": {"cell": {"a": 6.776}, "sites": [["Zr", "12a", 0.375, 0, 0.25], ["N", "16c", 0.0647, 0.0647, 0.0647]], "relaxed_in": "r²SCAN", "starting_structure": "a measured one from the Crystallography Open Database"}, "values": {"host_band_gap_eV": 1.56, "stable_charges": [1, 0], "transition_levels": [{"charges": "+1/0", "above_valence_band_eV": 1.56, "below_conduction_band_eV": 0.0, "kind": "shallow donor"}], "formation_energy_with_fermi_level_at_valence_band_top_eV": {"+1": -0.45, "0": 1.11}, "formation_energy_with_fermi_level_in_mid_gap_eV": 0.33, "growth_for_these_energies": {"chemical_potentials_from_elements_at_0_K_eV": {"Ta": -3.4, "Zr": -4.15}, "in_equilibrium_with": ["the phases into which the crystal would decompose, in its place", "solid Zr₄N₅ from OQMD", "solid Ta₃N₅ from the Materials Project"]}}, "ground_state": {"method": "r²SCAN", "program": "our DFT code", "energy_above_hull_meV_per_atom": 61, "magnetic_order": "none"}, "notes_on_the_results": {"notes": ["Aligned by the mean electrostatic potential, HSE06's valence-band top lies 0.44 eV below r²SCAN's, and its conduction-band bottom 0.12 eV above r²SCAN's, whose gap is 1.01 eV with the supercell's settings. Unless it is said below, a deep level stays put while those edges move, so its depth changes by that edge's shift.", "The level (+1/0) is shallow: no deeper state of its electron was found by a search that began in PBEsol, and a hydrogen-like model with a calculated band mass of 0.43 free-electron masses binds it by under 0.01 eV.", "At a charge of +1, it has 8 N at 2.12 to 2.45 Å, where Zr had 8 N at 2.22 to 2.49 Å.", "By these energies the crystal can't form from N₂ at 1000 K and 1 bar (−1.03 eV for N), so, of the growths that its competing phases allow, the one that needs the least of that gas is taken, whether or not it is the best. These energies put the crystal 32 meV per atom above its competing phases of other formulas, so it is taken as level with them, which narrows the chemical potentials' range or fixes them.", "Where Ta has a partly filled d or f shell, its levels are less sure, since r²SCAN misplaces such a shell. At a charge of −1 the extra electrons spread widely from each of the search's usual starting structures that settled in PBEsol, whose conduction band lies too low. So four distorted starting structures were relaxed again at a k-point where that band lies 0.39 eV higher. The lowest structure that kept those electrons localised gave no such state back at the usual k-point, with its atoms held. A DX centre isn't ruled out.", "With the Fermi level at the valence-band top, the formation energy is 3.77 eV at a charge of −1. By these runs that charge is never stable, and in a larger cell the defect may not keep it.", "With the Fermi level less than 0.45 eV above the valence-band top its energy is below zero, so it would form until it had pushed the Fermi level back.", "The remaining notes are on the crystal's structure and ground state.", "The crystal lies 61 meV per atom above another structure of this formula, one from the Materials Project in space group Pnma.", "At its size, the gap in r²SCAN is typically 20 to 40% too narrow, by our tests, and can be under half the real one."]}, "run_times": {"this_property": ["Our DFT code, r²SCAN single point (14 atoms, 4×4×4 k-mesh): 8 s on 4 vCPUs (AMD EPYC).", "Our DFT code, HSE06 single point with band energies (14 atoms, 5×5×5 k-mesh, bands at 1 k-point): 42 s on 16 vCPUs (AMD EPYC).", "Our DFT code, r²SCAN single point with band energies (14 atoms, 5×5×5 k-mesh, bands at 4 k-points): 7 s on 4 vCPUs (AMD EPYC).", "Our DFT code, r²SCAN DFPT Γ-point phonons, permittivity and Born charges with their ground state (14 atoms, 6×6×6 k-mesh, further k-points of its own for the field's response): 42 s on 16 vCPUs (AMD EPYC).", "pydefect, finite-size charge corrections, 9 runs: 2 to 3 s each on 4 vCPUs, summing to 19 s.", "Its runs, timed or not, include those on the perfect crystal, and any on an element, but not those behind its hull of competing phases."]}}